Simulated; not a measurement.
{"formula": "YB3O6", "space_group": "Ibam", "property": "infrared spectrum", "method": {"name": "r²SCAN, from the harmonic vibrations at Γ and the Born charges", "program": "dft", "known_error": "In our tests of r²SCAN on 200 measured infrared and Raman lines of 41 crystals, half of the frequencies were within 1.6% and nine in ten within 7%, soft ones worst, but no intensity was compared with a measurement."}, "notes": ["By symmetry, the optical modes are 7Ag + 9B1g + 7B2g + 7B3g, seen in Raman spectra alone; 6B1u + 8B2u + 8B3u, seen in infrared spectra alone; and 5Au, seen in neither.", "Only a few kinds of bond are examined in naming a mode's motion, so it may also stretch others.", "The lines are at their harmonic, transverse frequencies. Stability away from Γ wasn't calculated. Intensities are areas, averaged over directions and for a mole of the formula as it's written. A relative one has the largest as 100, and is null where symmetry forbids the line. Brackets give the direction of the field that is absorbed. Only the main shares of the kinetic energy are given.", "The remaining notes are on the crystal's structure and ground state.", "The gap in r²SCAN is typically 20 to 30% too narrow, by our tests."], "structure": {"cell": {"a": 6.063, "b": 8.327, "c": 7.759}, "sites": [["Y", "4a", 0, 0, 0.25], ["B", "4b", 0.5, 0, 0.25], ["B", "8j", 0.1199, 0.3142, 0], ["O", "8j", 0.0664, 0.1588, 0], ["O", "16k", 0.1529, 0.3997, 0.1519]], "relaxed_in": "r²SCAN", "starting_structure": "a calculated one from the Alexandria database"}, "values": {"infrared_active_lines": 22, "strongest_line_cm-1": 1380, "its_intensity_km_per_mol": 2265, "total_intensity_km_per_mol": 10053, "highest_polar_longitudinal_frequency_cm-1": 1544, "lines": [{"frequency_cm-1": 53, "symmetry": "B2g", "relative_intensity": null, "raman_active": true, "kinetic_energy": "Y 52%, O 43%"}, {"frequency_cm-1": 116, "symmetry": "B3g", "relative_intensity": null, "raman_active": true, "kinetic_energy": "O 96%"}, {"frequency_cm-1": 134, "symmetry": "B3g", "relative_intensity": null, "raman_active": true, "kinetic_energy": "Y 66%, O 27%"}, {"frequency_cm-1": 164, "symmetry": "B1u (∥ c)", "relative_intensity": 3, "raman_active": false, "kinetic_energy": "O 57%, Y 35%"}, {"frequency_cm-1": 174, "symmetry": "B2g", "relative_intensity": null, "raman_active": true, "kinetic_energy": "O 61%, Y 35%"}, {"frequency_cm-1": 180, "symmetry": "B1g", "relative_intensity": null, "raman_active": true, "kinetic_energy": "Y 53%, O 36%"}, {"frequency_cm-1": 183, "symmetry": "B2u (∥ b)", "relative_intensity": 9, "raman_active": false, "kinetic_energy": "Y 48%, O 40%"}, {"frequency_cm-1": 221, "symmetry": "Ag", "relative_intensity": null, "raman_active": true, "kinetic_energy": "O 95%"}, {"frequency_cm-1": 226, "symmetry": "B1g", "relative_intensity": null, "raman_active": true, "kinetic_energy": "O 59%, Y 33%"}, {"frequency_cm-1": 232, "symmetry": "B2u (∥ b)", "relative_intensity": 2, "raman_active": false, "kinetic_energy": "O 84%"}, {"frequency_cm-1": 238, "symmetry": "B1u (∥ c)", "relative_intensity": 10, "raman_active": false, "kinetic_energy": "O 71%, Y 24%"}, {"frequency_cm-1": 239, "symmetry": "B2g", "relative_intensity": null, "raman_active": true, "kinetic_energy": "O 73%"}, {"frequency_cm-1": 246, "symmetry": "B3u (∥ a)", "relative_intensity": 18, "raman_active": false, "kinetic_energy": "Y 57%, O 33%"}, {"frequency_cm-1": 256, "symmetry": "B1g", "relative_intensity": null, "raman_active": true, "kinetic_energy": "O 80%"}, {"frequency_cm-1": 267, "symmetry": "B3g", "relative_intensity": null, "raman_active": true, "kinetic_energy": "O 61%, Y 32%"}, {"frequency_cm-1": 267, "symmetry": "B3u (∥ a)", "relative_intensity": 0, "raman_active": false, "kinetic_energy": "O 93%"}, {"frequency_cm-1": 314, "symmetry": "Au", "relative_intensity": null, "raman_active": false, "kinetic_energy": "O 99%"}, {"frequency_cm-1": 324, "symmetry": "B3u (∥ a)", "relative_intensity": 0, "raman_active": false, "kinetic_energy": "O 91%"}, {"frequency_cm-1": 357, "symmetry": "Au", "relative_intensity": null, "raman_active": false, "kinetic_energy": "O 91%"}, {"frequency_cm-1": 370, "symmetry": "B2u (∥ b)", "relative_intensity": 2, "raman_active": false, "kinetic_energy": "O 77%, B 20%"}, {"frequency_cm-1": 386, "symmetry": "Ag", "relative_intensity": null, "raman_active": true, "kinetic_energy": "O 80%, B 20%"}, {"frequency_cm-1": 390, "symmetry": "B3g", "relative_intensity": null, "raman_active": true, "kinetic_energy": "O 89%"}, {"frequency_cm-1": 444, "symmetry": "B1g", "relative_intensity": null, "raman_active": true, "kinetic_energy": "O 64%, B 36%"}, {"frequency_cm-1": 501, "symmetry": "B1u (∥ c)", "relative_intensity": 4, "raman_active": false, "kinetic_energy": "O 98%"}, {"frequency_cm-1": 506, "symmetry": "Ag", "relative_intensity": null, "raman_active": true, "kinetic_energy": "O 62%, B 38%"}, {"frequency_cm-1": 536, "symmetry": "B1g", "relative_intensity": null, "raman_active": true, "kinetic_energy": "O 81%, B 18%"}, {"frequency_cm-1": 537, "symmetry": "B2g", "relative_intensity": null, "raman_active": true, "kinetic_energy": "O 65%, B 35%"}, {"frequency_cm-1": 553, "symmetry": "B3u (∥ a)", "relative_intensity": 0, "raman_active": false, "kinetic_energy": "O 77%, B 23%"}, {"frequency_cm-1": 553, "symmetry": "B2g", "relative_intensity": null, "raman_active": true, "kinetic_energy": "O 98%"}, {"frequency_cm-1": 568, "symmetry": "B1u (∥ c)", "relative_intensity": 19, "raman_active": false, "kinetic_energy": "O 78%, B 22%"}, {"frequency_cm-1": 591, "symmetry": "B2u (∥ b)", "relative_intensity": 5, "raman_active": false, "kinetic_energy": "O 77%, B 22%"}, {"frequency_cm-1": 629, "symmetry": "Au", "relative_intensity": null, "raman_active": false, "kinetic_energy": "O 99%"}, {"frequency_cm-1": 636, "symmetry": "Ag", "relative_intensity": null, "raman_active": true, "kinetic_energy": "O 73%, B 27%"}, {"frequency_cm-1": 668, "symmetry": "B3u (∥ a)", "relative_intensity": 10, "raman_active": false, "kinetic_energy": "B 85%"}, {"frequency_cm-1": 671, "symmetry": "B3g", "relative_intensity": null, "raman_active": true, "kinetic_energy": "O 62%, B 38%"}, {"frequency_cm-1": 762, "symmetry": "Ag", "relative_intensity": null, "raman_active": true, "kinetic_energy": "O 58%, B 42%"}, {"frequency_cm-1": 768, "symmetry": "Au", "relative_intensity": null, "raman_active": false, "kinetic_energy": "O 67%, B 33%"}, {"frequency_cm-1": 768, "symmetry": "B1g", "relative_intensity": null, "raman_active": true, "kinetic_energy": "B 51%, O 49%"}, {"frequency_cm-1": 772, "symmetry": "B2u (∥ b)", "relative_intensity": 0, "raman_active": false, "kinetic_energy": "B 63%, O 37%"}, {"frequency_cm-1": 799, "symmetry": "B2u (∥ b)", "relative_intensity": 18, "raman_active": false, "kinetic_energy": "B 54%, O 45%"}, {"frequency_cm-1": 814, "symmetry": "B1g", "relative_intensity": null, "raman_active": true, "kinetic_energy": "B 58%, O 42%"}, {"frequency_cm-1": 931, "symmetry": "B1u (∥ c)", "relative_intensity": 55, "raman_active": false, "kinetic_energy": "B 66%, O 34%", "motion": "stretches B–O"}, {"frequency_cm-1": 934, "symmetry": "B3u (∥ a)", "relative_intensity": 31, "raman_active": false, "kinetic_energy": "B 52%, O 48%", "motion": "stretches B–O"}, {"frequency_cm-1": 943, "symmetry": "B2g", "relative_intensity": null, "raman_active": true, "kinetic_energy": "B 60%, O 40%", "motion": "stretches B–O"}, {"frequency_cm-1": 979, "symmetry": "B3g", "relative_intensity": null, "raman_active": true, "kinetic_energy": "B 66%, O 34%", "motion": "stretches B–O"}, {"frequency_cm-1": 1070, "symmetry": "B2u (∥ b)", "relative_intensity": 46, "raman_active": false, "kinetic_energy": "O 68%, B 32%", "motion": "stretches B–O"}, {"frequency_cm-1": 1073, "symmetry": "B1g", "relative_intensity": null, "raman_active": true, "kinetic_energy": "O 62%, B 38%", "motion": "stretches B–O"}, {"frequency_cm-1": 1096, "symmetry": "Ag", "relative_intensity": null, "raman_active": true, "kinetic_energy": "O 99%", "motion": "stretches B–O"}, {"frequency_cm-1": 1124, "symmetry": "B3u (∥ a)", "relative_intensity": 21, "raman_active": false, "kinetic_energy": "O 71%, B 28%", "motion": "stretches B–O"}, {"frequency_cm-1": 1170, "symmetry": "B1u (∥ c)", "relative_intensity": 79, "raman_active": false, "kinetic_energy": "B 82%, O 18%", "motion": "stretches B–O"}, {"frequency_cm-1": 1211, "symmetry": "B2g", "relative_intensity": null, "raman_active": true, "kinetic_energy": "B 80%, O 20%", "motion": "stretches B–O"}, {"frequency_cm-1": 1237, "symmetry": "B3g", "relative_intensity": null, "raman_active": true, "kinetic_energy": "B 68%, O 32%", "motion": "stretches B–O"}, {"frequency_cm-1": 1344, "symmetry": "Au", "relative_intensity": null, "raman_active": false, "kinetic_energy": "B 57%, O 43%", "motion": "stretches B–O"}, {"frequency_cm-1": 1380, "symmetry": "B2u (∥ b)", "relative_intensity": 100, "raman_active": false, "kinetic_energy": "B 74%, O 26%", "motion": "stretches B–O"}, {"frequency_cm-1": 1387, "symmetry": "B3u (∥ a)", "relative_intensity": 11, "raman_active": false, "kinetic_energy": "B 72%, O 28%", "motion": "stretches B–O"}, {"frequency_cm-1": 1404, "symmetry": "Ag", "relative_intensity": null, "raman_active": true, "kinetic_energy": "B 68%, O 32%", "motion": "stretches B–O"}, {"frequency_cm-1": 1418, "symmetry": "B1g", "relative_intensity": null, "raman_active": true, "kinetic_energy": "B 72%, O 28%", "motion": "stretches B–O"}]}, "ground_state": {"method": "r²SCAN", "program": "dft", "energy_above_hull_meV_per_atom": 0, "magnetic_order": "none"}, "notes_on_the_results": {"notes": ["The Born charges, as means over directions and each element's atoms, are 3.84 for Y, 2.43 for B and −1.86 for O. A line's dipole needn't follow from the mean Born charges, since their principal values run from 1.03 to 3.19 for B and from −2.75 to −1.11 for O."]}, "run_times": {"this_property": ["r²SCAN DFPT Γ-point phonons, permittivity and Born charges with their ground state (20 atoms, 45 k-points, further k-points of its own for the field's response): 20 s on 16 vCPUs (AMD EPYC)."]}}